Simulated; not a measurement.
{"film": "borophosphosilicate glass with three B and two P to 14 Si", "gas": "HF", "bond": "P–O", "reaction": "P–O + HF → P–F + H–O", "method": "Plane-wave PAW DFT in VASP 6.6.1, at Γ, in fixed periodic cells with one molecule and no spin. The learned potential PET-MAD, with D3(BJ), proposed paths from each bond's roomiest sides, chose the bonds that DFT repeats, and chose the optimiser's steps. r²SCAN+rVV10 converged every minimum and saddle on its own forces at 400 eV, and relaxed down both sides of each saddle. Vibrations, and the energies that an outcome or a doubt quotes, are also at those settings. The other energies are single points at those structures, at 600 eV and with harder PAW datasets for most non-metals, in r²SCAN+rVV10, r²SCAN, rev-vdW-DF2 and PBE0-D3(BJ), of which the last three may prefer other structures. The top and the products were also tried as a triplet and with opposed spins, in r²SCAN+rVV10.", "cells": "The film is modelled by 5 periodic cells, with no surface, which were chosen from 12 for a low energy and a wide gap. Each was built from chosen groups, with no dangling bond, by Wooten, Winer and Weaire's bond switching on our own rough springs, at a chosen 2.18 g/cm³, so its chemistry is assumed, and a deposited film has more defects. The learned potential PET-MAD-S 1.6 then relaxed each, with or without a brief anneal, and kept whichever of 40 or more local disturbances lowered it, and r²SCAN+rVV10 relaxed it to zero stress. This record uses 3 of them, with their atoms relaxed again in VASP.", "atoms_in_a_cell": {"Si": 28, "B": 6, "P": 4, "O": 75}, "check_against_measurements": "These reactions missed our check against the literature, which is thin, and covers only H₂O and H₂ at Si–O, Ge–O, Si–Si and Si–N. With zero-point energies, r²SCAN+rVV10's lowest energies of reaction were 0.5 to 1.6 eV under four measured enthalpies, in silica, a sodium silicate and amorphous silicon, with one sign right. That mean error of 1.1 eV, or 530% of their size, misses both our first mark of 35% and the looser 0.3 eV that replaced it. Looking afterwards, we found each measured value between our lowest and typical ones, so these quickly made cells' most strained bonds are probably weaker than those that such measurements see. Only two of three measured orders were right, as H₂ came out harder to free from silicon than from its nitride. Two barriers met their mark of 25% on average, which says little: H₂'s release from silicon was 36% too high, and SiO₂'s typical barrier for H₂O matched a value that a model only extrapolates from the growth of cracks.", "known_errors": "In 14 such reactions of small molecules, all four functionals put the top too low against CCSD(T), by 0.16 to 0.23 eV on average (12 to 18%). So their agreement doesn't bound the error, and a rate may be 10³ to 10⁴ times too high at 25 °C, though tunnelling would raise the true one. Their energies of reaction were 0.03 to 0.05 eV off (4 to 8%). At 26 bonds in films, none of them a sulphide or selenide, our second DFT code agreed in r²SCAN+rVV10 to about 0.01 eV (1 to 2%). So did a 2×2×2 mesh, but for In₂O₃ and silicon's Si–Si, where it was 0.05 to 0.08 eV higher (3 to 13%). The search can miss the molecule's lowest pose near a bond, which leaves a barrier too low. The rest is by the learned potential. In a cell twice as wide, tops moved by 0.05 eV on average (3%) and products by 0.08 eV (13%), mostly down. The choice of random bonds leaves a typical value unsure by about 0.2 eV (11% of a top, and 27% of an energy of reaction), and a lowest value depends on these cells' few most strained bonds. In eight cases of silicon's compounds with no metal, a search with twice the effort moved no lowest or median top or energy of reaction by over 0.07 eV (7% of their mean size).", "definitions": "The molecule H–Y splits across one of the film's bonds M–X, to give M–Y and X–H. Here M is P, X is O, and Y is the molecule's F. Paths on which the molecule first adds to M's P=O, whose O then passes H to X, were searched too. Energies over the free gas include the strain of making room in a cell of fixed volume, which a surface would spare, and which can outweigh the bonds' own energies in a dense film or for a large molecule. The molecule reacts alone, inside the film. A second molecule, a surface, a charge or a radical can lower the barrier greatly. Other reactions, as where H goes to an atom that isn't bonded to M, weren't searched, and may be easier or end lower. These products too may lie lower once they have moved further apart. The top is the path's highest saddle, and the barrier counts from the lowest minimum found before it, which is usually the intact molecule near the bond or bound to M. Its way through the film to that minimum isn't included, and may be the slower step. The potential also proposed other forms of the molecule and of the products near the path's two ends, and the ways between those and the path weren't followed. The energy of reaction is that of the products' lowest form found. Where the film relaxed lower once the gas was taken away, energies count from that. Rates are for one bond, by harmonic transition-state theory, with no tunnelling or back reaction. Only the molecule, M, X and X's own H vibrate, none more softly than 60 cm⁻¹. A prefactor goes with the barrier as given, and so holds the zero-point term. The rate at 1 bar is the rate once there times the chance that a molecule is there, in equilibrium with an ideal gas, and free energies have each gas at 1 bar. The film needn't last at these temperatures.", "search": "The cells have 36 such bonds. The potential searched 24 at random, and 12 more whose tops or products were their cell's lowest in a quicker look at the rest. At the random ones it found a saddle at 20 and the molecule splitting at another bond first at 4. Those counts aren't DFT's. At each bond with a barrier the potential then tried eight more poses of the intact molecule, and any in which the film had moved far or settled was passed over. DFT relaxed the lowest if it looked likely to add at least 0.08 eV and a tenth to the barrier, beyond any lasting change of the film at the path's start. The potential also tried these bonds' products with Y and P's terminal O exchanged, and DFT relaxed any clearly lower form. Where like gases had a path by way of P=O at a bond, their saddles were tried there too, and the run times include those gases' searches. A bond's products may be those of another path there, with Y on another side of P.", "summary_eV": {"the lowest top over the free gas": {"r²SCAN+rVV10": 0.31, "r²SCAN": 0.47, "rev-vdW-DF2": 0.4, "PBE0-D3(BJ)": 0.5, "note": "Of the 6 bonds studied, the molecule splits at another bond first at 1. By the potential, the molecule splits at another bond first at 4 of 24 random bonds, so it may have easier ways to react. The path's stretches weren't all joined by saddles' own descents, so it may have a further hump."}, "the barrier at the bond with the lowest top": {"r²SCAN+rVV10": 1.01, "r²SCAN": 1.02, "rev-vdW-DF2": 0.99, "PBE0-D3(BJ)": 1.1, "note": "Of the 6 bonds studied, the molecule splits at another bond first at 1. By the potential, the molecule splits at another bond first at 4 of 24 random bonds, so it may have easier ways to react. The path's stretches weren't all joined by saddles' own descents, so it may have a further hump."}, "the lowest energy of reaction": {"r²SCAN+rVV10": -0.87, "r²SCAN": -0.69, "rev-vdW-DF2": -0.63, "PBE0-D3(BJ)": -0.68}, "a typical top over the free gas": {"r²SCAN+rVV10": 0.81, "r²SCAN": 0.97, "rev-vdW-DF2": 0.86, "PBE0-D3(BJ)": 1.01, "note": "It's over 3 bonds. A doubt at one of them: The path's stretches weren't all joined by saddles' own descents, so it may have a further hump. A doubt at one of them: The path's stretches weren't all joined by saddles' own descents, so it may have a further hump. A doubt at one of them: The path's stretches weren't all joined by saddles' own descents, so it may have a further hump."}, "a typical barrier": {"r²SCAN+rVV10": 1.48, "r²SCAN": 1.48, "rev-vdW-DF2": 1.39, "PBE0-D3(BJ)": 1.53, "note": "It's over 3 bonds. A doubt at one of them: The path's stretches weren't all joined by saddles' own descents, so it may have a further hump. A doubt at one of them: The path's stretches weren't all joined by saddles' own descents, so it may have a further hump. A doubt at one of them: The path's stretches weren't all joined by saddles' own descents, so it may have a further hump."}, "a typical energy of reaction": {"r²SCAN+rVV10": -0.25, "r²SCAN": -0.11, "rev-vdW-DF2": -0.08, "PBE0-D3(BJ)": -0.11, "note": "It's over 3 bonds."}}, "methods_agree_on": {"the sign of the lowest energy of reaction": true, "the sign of a typical energy of reaction": true, "the order of the bonds' tops": true, "the order of their energies of reaction": true}, "bonds": [{"cell": 1, "atoms_M_and_X": [35, 44], "chosen_for": "being typical", "outcome": "The path has 2 saddles. On the way H rests on another atom than X.", "over_the_free_gas_and_the_bare_film_eV": {"before the top": {"r²SCAN+rVV10": -0.66, "r²SCAN": -0.51, "rev-vdW-DF2": -0.53, "PBE0-D3(BJ)": -0.52}, "top": {"r²SCAN+rVV10": 0.86, "r²SCAN": 1.0, "rev-vdW-DF2": 0.88, "PBE0-D3(BJ)": 1.02}, "products": {"r²SCAN+rVV10": -0.26, "r²SCAN": -0.13, "rev-vdW-DF2": -0.16, "PBE0-D3(BJ)": -0.14}}, "barrier_eV": {"r²SCAN+rVV10": 1.52, "r²SCAN": 1.52, "rev-vdW-DF2": 1.42, "PBE0-D3(BJ)": 1.54}, "r²SCAN+rVV10": {"zero-point_energies_to_add_eV": {"before the top": 0.08, "top": 0.06, "products": 0.1}, "top's_imaginary_wavenumber_with_the_rest_of_the_film_held_per_cm": 123, "each_step's_start,_saddle_and_end_over_the_path's_start,_at_the_search's_settings,_eV": [[0.0, 1.24, 0.64], [0.84, 1.56, 0.47]], "bare_film": {"M's_neighbours_Å": "O 1.46, O 1.56, O 1.57, O 1.58", "X's_neighbours_Å": "P 1.57, Si 1.64", "angles_at_X_from_M_degrees": [134], "distances_Å": {"M–X": 1.57}, "Bader_charges": {"M": 3.76, "X": -1.59}, "gap_at_Γ_eV": {"r²SCAN+rVV10": 5.78, "PBE0-D3(BJ)": 7.81}}, "before the top": {"distances_Å": {"M–X": 1.55, "M–Y": 3.23, "Y–H": 0.98, "X–H": 3.81}, "Bader_charges": {"M": 3.79, "X": -1.59, "Y": -0.8, "H": 0.75}, "Y's_neighbours_Å": "H 0.98", "gap_at_Γ_eV": {"r²SCAN+rVV10": 5.75, "PBE0-D3(BJ)": 7.78}}, "top": {"distances_Å": {"M–X": 2.24, "M–Y": 1.56, "Y–H": 3.19, "X–H": 1.55}, "Bader_charges": {"M": 3.78, "X": -1.52, "Y": -0.81, "H": 0.68}, "other_bonds_changed": {"made": {"O–H(H)": 1}}, "gap_at_Γ_eV": {"r²SCAN+rVV10": 5.44, "PBE0-D3(BJ)": 7.47}}, "products": {"distances_Å": {"M–X": 2.99, "M–Y": 1.55, "Y–H": 4.13, "X–H": 0.97}, "Bader_charges": {"M": 3.78, "X": -1.45, "Y": -0.81, "H": 0.65}, "Y's_neighbours_Å": "P 1.55", "gap_at_Γ_eV": {"r²SCAN+rVV10": 5.73, "PBE0-D3(BJ)": 7.76}}, "atoms_about_M_at_the_top_Å": "P(M) 0.00 0.00 0.00; O -0.54 0.07 -1.42; O -0.16 -1.20 0.95; O 0.01 1.39 0.67; F(Y) 1.51 -0.22 -0.36; H(H) -1.16 -1.10 1.15; O(X) -2.15 -0.04 0.62; Si 0.87 1.86 2.01; O 2.25 1.09 1.84; O -1.21 -2.94 -0.87; Si -3.47 0.31 1.40; O -3.25 1.04 2.85; O -1.66 -3.82 1.67; O -4.49 1.33 0.61; O -4.29 -1.08 1.75", "rates": {"25 °C": {"log10_prefactor_per_s": 12.6, "log10_rate_once_there_per_s": -13.1, "log10_rate_at_1_bar_per_s": -13.1, "its_range_over_the_methods": [-13.5, -11.3], "free_energy_of_reaction_eV": 0.25}, "400 °C": {"log10_prefactor_per_s": 12.4, "log10_rate_once_there_per_s": 1.1, "log10_rate_at_1_bar_per_s": -1.6, "its_range_over_the_methods": [-2.8, -1.6], "free_energy_of_reaction_eV": 0.8}, "900 °C": {"log10_prefactor_per_s": 12.4, "log10_rate_once_there_per_s": 5.9, "log10_rate_at_1_bar_per_s": 1.3, "its_range_over_the_methods": [0.6, 1.3], "free_energy_of_reaction_eV": 1.52}}}, "doubts": ["Some of these results are doubtful; see the notes after them."], "notes_on_the_results": {"doubts": ["The path's stretches weren't all joined by saddles' own descents, so it may have a further hump."]}}, {"cell": 1, "atoms_M_and_X": [35, 89], "chosen_for": "being typical", "outcome": "The path has 3 saddles. On the way H rests on another atom than X. The products' lowest form is 0.06 eV under the path's own end.", "over_the_free_gas_and_the_bare_film_eV": {"before the top": {"r²SCAN+rVV10": -0.58, "r²SCAN": -0.43, "rev-vdW-DF2": -0.47, "PBE0-D3(BJ)": -0.44}, "top": {"r²SCAN+rVV10": 0.82, "r²SCAN": 0.99, "rev-vdW-DF2": 0.89, "PBE0-D3(BJ)": 1.05}, "products": {"r²SCAN+rVV10": -0.5, "r²SCAN": -0.35, "rev-vdW-DF2": -0.24, "PBE0-D3(BJ)": -0.39}}, "barrier_eV": {"r²SCAN+rVV10": 1.4, "r²SCAN": 1.42, "rev-vdW-DF2": 1.35, "PBE0-D3(BJ)": 1.49}, "r²SCAN+rVV10": {"zero-point_energies_to_add_eV": {"before the top": 0.07, "top": 0.05, "products": 0.12}, "top's_imaginary_wavenumber_with_the_rest_of_the_film_held_per_cm": 209, "each_step's_start,_saddle_and_end_over_the_path's_start,_at_the_search's_settings,_eV": [[0.0, 0.34, 0.27], [0.27, 0.79, 0.64], [0.77, 1.44, 0.19]], "bare_film": {"M's_neighbours_Å": "O 1.46, O 1.56, O 1.57, O 1.58", "X's_neighbours_Å": "P 1.56, Si 1.63", "angles_at_X_from_M_degrees": [151], "distances_Å": {"M–X": 1.56}, "Bader_charges": {"M": 3.76, "X": -1.6}, "gap_at_Γ_eV": {"r²SCAN+rVV10": 5.78, "PBE0-D3(BJ)": 7.81}}, "before the top": {"distances_Å": {"M–X": 1.56, "M–Y": 3.27, "Y–H": 0.97, "X–H": 3.94}, "Bader_charges": {"M": 3.78, "X": -1.6, "Y": -0.8, "H": 0.76}, "Y's_neighbours_Å": "H 0.97", "gap_at_Γ_eV": {"r²SCAN+rVV10": 5.78, "PBE0-D3(BJ)": 7.81}}, "top": {"distances_Å": {"M–X": 2.22, "M–Y": 1.58, "Y–H": 3.16, "X–H": 1.48}, "Bader_charges": {"M": 3.74, "X": -1.5, "Y": -0.82, "H": 0.68}, "other_bonds_changed": {"made": {"O–H(H)": 1}}, "gap_at_Γ_eV": {"r²SCAN+rVV10": 5.54, "PBE0-D3(BJ)": 7.56}}, "products": {"distances_Å": {"M–X": 3.25, "M–Y": 1.54, "Y–H": 2.58, "X–H": 0.98}, "Bader_charges": {"M": 3.79, "X": -1.5, "Y": -0.81, "H": 0.7}, "Y's_neighbours_Å": "P 1.54", "gap_at_Γ_eV": {"r²SCAN+rVV10": 5.76, "PBE0-D3(BJ)": 7.79}}, "atoms_about_M_at_the_top_Å": "P(M) 0.00 0.00 0.00; O 1.06 -1.08 -0.28; O 0.45 1.46 0.20; O -1.49 0.06 -0.41; F(Y) -0.20 -0.44 1.50; H(H) 1.22 -0.85 -1.29; O(X) 0.56 0.16 -2.14; Si 1.61 2.02 1.23; Si -2.81 0.42 0.56; O -2.38 1.20 1.90; O -0.50 -2.77 -1.69; Si 0.24 -0.24 -3.65; O -0.76 0.60 3.92; O -0.64 -1.63 -3.77; O -0.65 0.87 -4.44; O 1.58 -0.45 -4.59", "rates": {"25 °C": {"log10_prefactor_per_s": 12.2, "log10_rate_once_there_per_s": -11.4, "log10_rate_at_1_bar_per_s": -11.4, "its_range_over_the_methods": [-13.4, -10.8], "free_energy_of_reaction_eV": 0.04}, "400 °C": {"log10_prefactor_per_s": 12.0, "log10_rate_once_there_per_s": 1.5, "log10_rate_at_1_bar_per_s": -1.4, "its_range_over_the_methods": [-3.1, -1.4], "free_energy_of_reaction_eV": 0.63}, "900 °C": {"log10_prefactor_per_s": 11.9, "log10_rate_once_there_per_s": 5.8, "log10_rate_at_1_bar_per_s": 1.4, "its_range_over_the_methods": [0.4, 1.4], "free_energy_of_reaction_eV": 1.39}}}, "doubts": ["Some of these results are doubtful; see the notes after them."], "notes_on_the_results": {"doubts": ["The path's stretches weren't all joined by saddles' own descents, so it may have a further hump."]}}, {"cell": 1, "atoms_M_and_X": [36, 51], "chosen_for": "a low top and low products", "outcome": "The path has 2 saddles. On the way H rests on another atom than X.", "over_the_free_gas_and_the_bare_film_eV": {"before the top": {"r²SCAN+rVV10": -0.7, "r²SCAN": -0.56, "rev-vdW-DF2": -0.59, "PBE0-D3(BJ)": -0.6}, "top": {"r²SCAN+rVV10": 0.31, "r²SCAN": 0.47, "rev-vdW-DF2": 0.4, "PBE0-D3(BJ)": 0.5}, "products": {"r²SCAN+rVV10": -0.76, "r²SCAN": -0.61, "rev-vdW-DF2": -0.57, "PBE0-D3(BJ)": -0.59}}, "barrier_eV": {"r²SCAN+rVV10": 1.01, "r²SCAN": 1.02, "rev-vdW-DF2": 0.99, "PBE0-D3(BJ)": 1.1}, "r²SCAN+rVV10": {"zero-point_energies_to_add_eV": {"before the top": 0.08, "top": 0.05, "products": 0.1}, "top's_imaginary_wavenumber_with_the_rest_of_the_film_held_per_cm": 202, "each_step's_start,_saddle_and_end_over_the_path's_start,_at_the_search's_settings,_eV": [[0.0, 0.93, 0.47], [0.44, 1.04, 0.01]], "bare_film": {"M's_neighbours_Å": "O 1.45, O 1.57, O 1.57, O 1.58", "X's_neighbours_Å": "P 1.57, Si 1.63", "angles_at_X_from_M_degrees": [151], "distances_Å": {"M–X": 1.57}, "Bader_charges": {"M": 3.77, "X": -1.6}, "gap_at_Γ_eV": {"r²SCAN+rVV10": 5.78, "PBE0-D3(BJ)": 7.81}}, "before the top": {"distances_Å": {"M–X": 1.55, "M–Y": 3.14, "Y–H": 0.97, "X–H": 3.88}, "Bader_charges": {"M": 3.8, "X": -1.59, "Y": -0.8, "H": 0.75}, "Y's_neighbours_Å": "H 0.97", "gap_at_Γ_eV": {"r²SCAN+rVV10": 5.73, "PBE0-D3(BJ)": 7.76}}, "top": {"distances_Å": {"M–X": 2.24, "M–Y": 1.56, "Y–H": 3.21, "X–H": 1.49}, "Bader_charges": {"M": 3.78, "X": -1.51, "Y": -0.81, "H": 0.69}, "other_bonds_changed": {"made": {"O–H(H)": 1}}, "gap_at_Γ_eV": {"r²SCAN+rVV10": 5.47, "PBE0-D3(BJ)": 7.5}}, "products": {"distances_Å": {"M–X": 3.01, "M–Y": 1.55, "Y–H": 4.01, "X–H": 0.97}, "Bader_charges": {"M": 3.78, "X": -1.5, "Y": -0.81, "H": 0.69}, "Y's_neighbours_Å": "P 1.55", "gap_at_Γ_eV": {"r²SCAN+rVV10": 5.79, "PBE0-D3(BJ)": 7.82}}, "atoms_about_M_at_the_top_Å": "P(M) 0.00 0.00 0.00; O 0.75 -0.71 1.12; O 0.35 -0.33 -1.45; O -0.48 1.40 0.44; F(Y) -1.36 -0.78 0.08; H(H) 1.25 0.21 -1.52; O(X) 1.96 0.98 -0.46; B -1.63 2.14 0.12; O -2.30 1.79 -1.02; Si 2.90 2.24 -0.35; O 2.66 3.09 1.02; O 2.97 -1.62 -2.50; O 2.48 0.73 -3.44; O 2.79 3.27 -1.64; O 4.50 1.81 -0.33", "rates": {"25 °C": {"log10_prefactor_per_s": 12.2, "log10_rate_once_there_per_s": -4.8, "log10_rate_at_1_bar_per_s": -4.8, "its_range_over_the_methods": [-6.3, -4.5], "free_energy_of_reaction_eV": -0.25}, "400 °C": {"log10_prefactor_per_s": 11.9, "log10_rate_once_there_per_s": 4.3, "log10_rate_at_1_bar_per_s": 2.5, "its_range_over_the_methods": [1.1, 2.5], "free_energy_of_reaction_eV": 0.32}, "900 °C": {"log10_prefactor_per_s": 11.7, "log10_rate_once_there_per_s": 7.4, "log10_rate_at_1_bar_per_s": 3.7, "its_range_over_the_methods": [2.9, 3.7], "free_energy_of_reaction_eV": 1.04}}}, "doubts": ["Some of these results are doubtful; see the notes after them."], "notes_on_the_results": {"doubts": ["The path's stretches weren't all joined by saddles' own descents, so it may have a further hump."]}}, {"cell": 1, "atoms_M_and_X": [36, 68], "chosen_for": "low products", "outcome": "By DFT, the molecule splits at another bond first, so only these products are given, as DFT relaxed them from the potential's.", "over_the_free_gas_and_the_bare_film_eV": {"products": {"r²SCAN+rVV10": -0.87, "r²SCAN": -0.69, "rev-vdW-DF2": -0.63, "PBE0-D3(BJ)": -0.68}}, "r²SCAN+rVV10": {"zero-point_energies_to_add_eV": {"products": 0.11}, "bare_film": {"M's_neighbours_Å": "O 1.45, O 1.57, O 1.57, O 1.58", "X's_neighbours_Å": "P 1.57, Si 1.62", "angles_at_X_from_M_degrees": [163], "distances_Å": {"M–X": 1.57}, "Bader_charges": {"M": 3.77, "X": -1.61}, "gap_at_Γ_eV": {"r²SCAN+rVV10": 5.78, "PBE0-D3(BJ)": 7.81}}, "products": {"distances_Å": {"M–X": 3.65, "M–Y": 1.55, "Y–H": 4.13, "X–H": 0.98}, "Bader_charges": {"M": 3.79, "X": -1.49, "Y": -0.82, "H": 0.68}, "Y's_neighbours_Å": "P 1.55", "gap_at_Γ_eV": {"r²SCAN+rVV10": 5.77, "PBE0-D3(BJ)": 7.79}}, "atoms_about_M_in_the_products_Å": "P(M) 0.00 0.00 0.00; O -0.33 -1.41 -0.11; O 1.51 0.27 0.23; F(Y) -0.33 0.80 -1.29; O -0.76 0.84 1.09; B -2.05 1.36 0.96; H(H) -0.13 -2.52 1.16; O -2.84 0.82 -0.01; Si 2.51 1.55 0.44; O 2.00 -0.05 -2.76; O 0.51 -0.85 3.41; O(X) -0.01 -3.06 1.98; O -1.27 -0.76 -3.57; O 0.41 1.34 -3.80; Si 0.69 -2.46 3.29; O 1.91 -4.00 0.00; O 2.28 -2.76 3.34; O 0.02 -3.19 4.58", "rates": {"25 °C": {"free_energy_of_reaction_eV": -0.33}, "400 °C": {"free_energy_of_reaction_eV": 0.25}, "900 °C": {"free_energy_of_reaction_eV": 1.02}}}}, {"cell": 2, "atoms_M_and_X": [36, 39], "chosen_for": "being typical", "outcome": "The path has 3 saddles. On the way H rests on another atom than X.", "over_the_free_gas_and_the_bare_film_eV": {"before the top": {"r²SCAN+rVV10": -0.77, "r²SCAN": -0.6, "rev-vdW-DF2": -0.58, "PBE0-D3(BJ)": -0.59}, "top": {"r²SCAN+rVV10": 0.74, "r²SCAN": 0.91, "rev-vdW-DF2": 0.81, "PBE0-D3(BJ)": 0.96}}, "barrier_eV": {"r²SCAN+rVV10": 1.51, "r²SCAN": 1.51, "rev-vdW-DF2": 1.39, "PBE0-D3(BJ)": 1.55}, "r²SCAN+rVV10": {"zero-point_energies_to_add_eV": {"before the top": 0.05, "top": -0.01, "products": 0.1}, "top's_imaginary_wavenumber_with_the_rest_of_the_film_held_per_cm": 941, "each_step's_start,_saddle_and_end_over_the_path's_start,_at_the_search's_settings,_eV": [[0.56, 0.69, 0.55], [0.55, 0.76, 0.67], [0.59, 1.58, 0.88]], "bare_film": {"M's_neighbours_Å": "O 1.45, O 1.56, O 1.56, O 1.58", "X's_neighbours_Å": "P 1.56, Si 1.64", "angles_at_X_from_M_degrees": [138], "distances_Å": {"M–X": 1.56}, "Bader_charges": {"M": 3.77, "X": -1.59}, "gap_at_Γ_eV": {"r²SCAN+rVV10": 5.71, "PBE0-D3(BJ)": 7.73}}, "before the top": {"distances_Å": {"M–X": 1.54, "M–Y": 3.65, "Y–H": 1.04, "X–H": 3.69}, "Bader_charges": {"M": 3.82, "X": -1.59, "Y": -0.8, "H": 0.75}, "Y's_neighbours_Å": "H 1.04", "gap_at_Γ_eV": {"r²SCAN+rVV10": 5.72, "PBE0-D3(BJ)": 7.73}}, "top": {"distances_Å": {"M–X": 2.13, "M–Y": 1.59, "Y–H": 3.26, "X–H": 1.26}, "Bader_charges": {"M": 3.76, "X": -1.48, "Y": -0.83, "H": 0.66}, "gap_at_Γ_eV": {"r²SCAN+rVV10": 5.74, "PBE0-D3(BJ)": 7.76}}, "products": {"distances_Å": {"M–X": 2.68, "M–Y": 1.58, "Y–H": 4.11, "X–H": 0.97}, "Bader_charges": {"M": 3.77, "X": -1.48, "Y": -0.84, "H": 0.69}, "Y's_neighbours_Å": "P 1.58", "gap_at_Γ_eV": {"r²SCAN+rVV10": 5.75, "PBE0-D3(BJ)": 7.76}}, "atoms_about_M_at_the_top_Å": "P(M) 0.00 0.00 0.00; O 0.71 1.08 -0.79; O -1.42 0.18 0.57; O 0.78 -1.04 0.86; F(Y) -0.40 -0.95 -1.21; H(H) 0.85 1.71 0.19; O(X) 0.53 1.52 1.39; Si 0.45 -2.67 1.03; Si -2.98 -0.21 0.22; O -3.14 -0.73 -1.29; O 0.90 -3.37 -0.33; Si -0.09 2.35 2.61; O 3.48 1.10 0.06; O 1.50 -2.09 -2.64; Si 0.94 -3.43 -1.94; O -0.44 1.34 3.84; O -1.45 3.18 2.30; O 0.98 3.46 3.06", "rates": {"25 °C": {"log10_prefactor_per_s": 13.6, "log10_rate_once_there_per_s": -11.9, "log10_rate_at_1_bar_per_s": -11.9, "its_range_over_the_methods": [-12.6, -9.8]}, "400 °C": {"log10_prefactor_per_s": 13.3, "log10_rate_once_there_per_s": 2.0, "log10_rate_at_1_bar_per_s": -0.2, "its_range_over_the_methods": [-1.8, -0.2], "free_energy_of_reaction_eV": 1.07}, "900 °C": {"log10_prefactor_per_s": 13.2, "log10_rate_once_there_per_s": 6.7, "log10_rate_at_1_bar_per_s": 2.2, "its_range_over_the_methods": [1.3, 2.2], "free_energy_of_reaction_eV": 1.79}}}, "doubts": ["Some of these results are doubtful; see the notes after them."], "notes_on_the_results": {"doubts": ["The path's stretches weren't all joined by saddles' own descents, so it may have a further hump."]}}, {"cell": 3, "atoms_M_and_X": [37, 64], "chosen_for": "a low top", "outcome": "The path has 2 saddles. On the way H rests on another atom than X.", "over_the_free_gas_and_the_bare_film_eV": {"before the top": {"r²SCAN+rVV10": -0.44, "r²SCAN": -0.27, "rev-vdW-DF2": -0.22, "PBE0-D3(BJ)": -0.26}, "top": {"r²SCAN+rVV10": 0.35, "r²SCAN": 0.49, "rev-vdW-DF2": 0.45, "PBE0-D3(BJ)": 0.5}, "products": {"r²SCAN+rVV10": -0.55, "r²SCAN": -0.42, "rev-vdW-DF2": -0.43, "PBE0-D3(BJ)": -0.43}}, "barrier_eV": {"r²SCAN+rVV10": 0.79, "r²SCAN": 0.76, "rev-vdW-DF2": 0.67, "PBE0-D3(BJ)": 0.77}, "r²SCAN+rVV10": {"zero-point_energies_to_add_eV": {"before the top": 0.08, "top": 0.04, "products": 0.1}, "top's_imaginary_wavenumber_with_the_rest_of_the_film_held_per_cm": 185, "each_step's_start,_saddle_and_end_over_the_path's_start,_at_the_search's_settings,_eV": [[0.0, 0.76, 0.33], [0.28, 0.8, -0.08]], "bare_film": {"M's_neighbours_Å": "O 1.45, O 1.56, O 1.57, O 1.58", "X's_neighbours_Å": "P 1.56, Si 1.62", "angles_at_X_from_M_degrees": [147], "distances_Å": {"M–X": 1.56}, "Bader_charges": {"M": 3.77, "X": -1.61}, "gap_at_Γ_eV": {"r²SCAN+rVV10": 5.61, "PBE0-D3(BJ)": 7.63}}, "before the top": {"distances_Å": {"M–X": 1.55, "M–Y": 2.95, "Y–H": 0.99, "X–H": 2.85}, "Bader_charges": {"M": 3.79, "X": -1.6, "Y": -0.81, "H": 0.74}, "Y's_neighbours_Å": "H 0.99", "gap_at_Γ_eV": {"r²SCAN+rVV10": 5.62, "PBE0-D3(BJ)": 7.64}}, "top": {"distances_Å": {"M–X": 2.24, "M–Y": 1.55, "Y–H": 3.22, "X–H": 1.43}, "Bader_charges": {"M": 3.78, "X": -1.52, "Y": -0.8, "H": 0.69}, "other_bonds_changed": {"made": {"O–H(H)": 1}}, "gap_at_Γ_eV": {"r²SCAN+rVV10": 5.6, "PBE0-D3(BJ)": 7.63}}, "products": {"distances_Å": {"M–X": 3.2, "M–Y": 1.54, "Y–H": 3.85, "X–H": 0.98}, "Bader_charges": {"M": 3.8, "X": -1.53, "Y": -0.81, "H": 0.7}, "Y's_neighbours_Å": "P 1.54", "gap_at_Γ_eV": {"r²SCAN+rVV10": 5.62, "PBE0-D3(BJ)": 7.64}}, "atoms_about_M_at_the_top_Å": "P(M) 0.00 0.00 0.00; O 1.26 0.39 -0.78; O 0.13 -0.51 1.44; O -1.22 -0.59 -0.72; F(Y) -0.57 1.40 0.33; H(H) 1.58 -0.60 -0.98; O(X) 1.03 -1.88 -0.66; O -0.88 2.23 -2.51; O 1.03 3.19 -1.00; Si 0.77 -3.43 -0.78; O -0.82 -3.84 -0.94; O 1.25 -4.18 0.58; O 1.54 -4.17 -1.99", "rates": {"25 °C": {"log10_prefactor_per_s": 12.9, "log10_rate_once_there_per_s": -0.4, "log10_rate_at_1_bar_per_s": -1.2, "its_range_over_the_methods": [-3.8, -1.2], "free_energy_of_reaction_eV": -0.03}, "400 °C": {"log10_prefactor_per_s": 12.6, "log10_rate_once_there_per_s": 6.7, "log10_rate_at_1_bar_per_s": 2.2, "its_range_over_the_methods": [1.1, 2.2], "free_energy_of_reaction_eV": 0.55}, "900 °C": {"log10_prefactor_per_s": 12.5, "log10_rate_once_there_per_s": 9.1, "log10_rate_at_1_bar_per_s": 3.5, "its_range_over_the_methods": [2.8, 3.5], "free_energy_of_reaction_eV": 1.3}}}, "doubts": ["Some of these results are doubtful; see the notes after them."], "notes_on_the_results": {"doubts": ["The path's stretches weren't all joined by saddles' own descents, so it may have a further hump."]}}], "run_times": ["r²SCAN+rVV10 relaxation of the film alone, in VASP, 3 runs (113 atoms): 338 to 734 s each on 16 vCPUs (AMD EPYC, Intel Xeon).", "a search for the reaction's paths with the learned potential PET-MAD and D3(BJ), 9 runs (115 to 116 atoms): 8,203 to 12,263 s each on 8 vCPUs (AMD EPYC).", "a search from other gases' saddles with the learned potential PET-MAD and D3(BJ), 3 runs (115 atoms): 2,387 to 2,768 s each on 8 vCPUs (AMD EPYC).", "a search for the ways between a path's saddles with the learned potential PET-MAD and D3(BJ), 2 runs (115 atoms): 242 to 912 s each on 8 vCPUs (AMD EPYC, Intel Xeon).", "r²SCAN+rVV10 search for the saddle and its two sides, in VASP, with the learned potential PET-MAD choosing the steps, 6 runs (115 atoms): 2,999 to 12,783 s each on 16 vCPUs (AMD EPYC, Intel Xeon).", "r²SCAN+rVV10 relaxation of the products, in VASP, with the learned potential PET-MAD choosing the steps, 8 runs (115 atoms): 199 to 3,222 s each on 16 vCPUs (AMD EPYC, Intel Xeon).", "a search for the products' other forms with the learned potential PET-MAD and D3(BJ), 6 runs (115 atoms): 253 to 404 s each on 4 vCPUs (AMD EPYC).", "r²SCAN+rVV10 relaxation of the film once the gas is taken out, in VASP, with the learned potential PET-MAD choosing the steps, 7 runs (113 atoms): 257 to 705 s each on 16 vCPUs (AMD EPYC, Intel Xeon).", "a search for the molecule's other poses with the learned potential PET-MAD and D3(BJ), 5 runs (115 atoms): 88 to 120 s each on 4 vCPUs (AMD EPYC).", "single points in r²SCAN+rVV10, then rev-vdW-DF2, then r²SCAN, then PBE0-D3(BJ), in VASP, 20 runs (2 to 115 atoms): 238 to 3,028 s each on 16 vCPUs (AMD EPYC, Intel Xeon).", "r²SCAN+rVV10 vibrations of the reacting atoms, by finite differences, in VASP, 22 runs (113 to 115 atoms): 624 to 3,443 s each on 16 vCPUs (AMD EPYC, Intel Xeon).", "r²SCAN+rVV10 single points with no spin, opposed spins and as a triplet, in VASP, 11 runs (115 atoms): 866 to 3,518 s each on 16 vCPUs (AMD EPYC, Intel Xeon).", "r²SCAN+rVV10 relaxation and vibrations of the free gas, in VASP (2 atoms): 341 s on 16 vCPUs (Intel Xeon)."]}